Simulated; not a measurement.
{"formula": "Na9Co2O7", "space_group": "Pca2_1", "property": "refractive index and optical absorption", "method": {"name": "r²SCAN+U by independent particles, moved to HSE06's gap, without excitons, local fields, phonons or spin–orbit coupling", "program": "dft", "known_error": "We have no test on magnets, and in our tests on 54 other crystals with direct gaps over 1.2 eV, it missed the refractive index measured below the gap by 3% on average."}, "notes": ["In a magnet one shift for all transitions is crude, and those within an ion's own shell, which colour many such crystals, are missing.", "The onsets share the error of HSE06's gap. In our tests on 44 magnetic insulators of 3d metals, HSE06 missed the measured gap, mostly an edge of absorption, by 0.7 eV on average, and was usually too wide.", "Coordinates of k are in the reciprocal axes of the conventional cell.", "The remaining notes are on the crystal's structure and ground state.", "In our tests on oxides, the gap in r²SCAN with a U missed measured ones by 0.5 eV on average, and was about as often too wide as too narrow.", "r²SCAN+U can choose the wrong magnetic order, or give one to a crystal that really has none."], "structure": {"cell": {"a": 9.389, "b": 9.787, "c": 10.255}, "sites": [["Na", "4a", 0.0131, 0.2416, 0], ["Na", "4a", 0.0158, 0.6626, 0.252], ["Na", "4a", 0.0746, 0.1685, 0.2633], ["Na", "4a", 0.0749, 0.5467, 0.9851], ["Na", "4a", 0.0904, 0.0146, 0.5363], ["Na", "4a", 0.151, 0.0554, 0.837], ["Na", "4a", 0.1575, 0.6071, 0.6483], ["Na", "4a", 0.2149, 0.274, 0.5704], ["Na", "4a", 0.2205, 0.786, 0.9031], ["Co", "4a", 0.1586, 0.8973, 0.1596], ["Co", "4a", 0.189, 0.4355, 0.3239], ["O", "4a", 0.0401, 0.7779, 0.0585], ["O", "4a", 0.0898, 0.4178, 0.1635], ["O", "4a", 0.0956, 0.9224, 0.3321], ["O", "4a", 0.1546, 0.8362, 0.6855], ["O", "4a", 0.1571, 0.5836, 0.4263], ["O", "4a", 0.1632, 0.0629, 0.0692], ["O", "4a", 0.1996, 0.2831, 0.841]], "relaxed_in": "r²SCAN+U (U = 2.3 eV on Co)", "starting_structure": "a measured one from the Crystallography Open Database"}, "values": {"refractive_index_at_long_wavelengths": 1.73, "electronic_permittivity": 2.98, "refractive_index_at_589_nm": 1.78, "refractive_index_at_589_nm_by_polarisation": {"along a": 1.78, "along b": 1.79, "along c": 1.78}, "birefringence_at_long_wavelengths": 0.012, "birefringence_at_589_nm": 0.013, "abbe_number": 16, "onset_of_direct_absorption_at_1_per_μm_eV": 3.46, "onset_above_band_gap_eV": 0.54, "onset_of_direct_absorption_at_10_per_μm_eV": 3.67, "direct_absorption_at_589_nm_per_μm": 0, "efficiency_of_an_ideal_solar_cell_0.5_μm_thick_by_direct_absorption_percent": 1.9}, "ground_state": {"method": "r²SCAN+U", "program": "dft", "energy_above_hull_meV_per_atom": 9, "magnetic_order": "antiferromagnetic"}, "notes_on_the_results": {"notes": ["Every transition is moved up by 1.20 eV, which makes the least direct gap 2.93 eV, as in HSE06. That is also its band gap, to within 0.02 eV.", "The transition across r²SCAN+U's least direct gap, at the zone-boundary point k = (0.5, 0, 0), is forbidden or nearly so: its Kane energy 2|p|²/m is under 0.01 eV. No transition at that point up to 3.0 eV higher has a mean Kane energy of 1 eV.", "Direct absorption that is under 1 per μm, but can still matter in a thick piece, begins at the least direct gap of 2.93 eV.", "The polarisations' onsets lie close together: their spread, from where one reaches 1 per μm to where all do, is 0.03 eV.", "Up to 10 eV, the mean ε₂, smoothed by 0.1 eV, has peaks of 0.83 at 3.7 eV, 1.5 at 4.2 eV, 3.7 at 7.1 eV and 2.0 at 8.2 eV.", "Sunlight (AM1.5G) offers 2.3 mA/cm² above the band gap of 2.92 eV, of which a film 500 nm thick on a mirror, with no reflection at its front, absorbs 0.8. With only the radiative loss of a perfect absorber with that gap, a film's efficiency would be 1.9%."]}, "run_times": {"this_property": ["HSE06 single point with band energies (72 atoms, 4 k-points, bands at 4 k-points, spin-polarised): 3.5 min on 32 vCPUs (Intel Xeon).", "r²SCAN+U single point with independent-particle optics (72 atoms, 54 k-points, 559 bands, k·p interpolation between the k-points, spin-polarised): 23 min on 16 vCPUs (Intel Xeon).", "r²SCAN+U single point with independent-particle optics (72 atoms, 54 k-points, 1 k-point for the optics, 139 empty bands, spin-polarised): 18 min on 16 vCPUs (AMD EPYC).", "Together these used 13 vCPU-hours."]}}